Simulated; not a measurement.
{"formula": "MgHg2CdSe4", "space_group": "I-42m", "property": "band gap's change with temperature", "method": {"name": "the non-adiabatic theory of Allen, Heine and Cardona, with r²SCAN's electrons and harmonic phonons from displaced atoms in a supercell", "program": "VASP 6.6.1, with our DFT code for the Born charges and the electronic permittivity; UPET 0.3.1 for the learned potentials; phonopy 4.13.0 to test the phonons; and our own scripts for the force constants, the longest polar waves and Fröhlich's estimate", "known_error": "In our tests on tetrahedral group IV, III–V and II–VI semiconductors, 12 slopes near 300 K were typically 12% off measurement, mostly too gentle, and 15 zero-point shifts 40% off (most against the values in Miglio et al., arXiv:2011.12765), mostly too large in size, but other crystals may err far more: in LiH the method missed nearly all of the gap's measured fall from 0 to 300 K."}, "notes": ["Each shift, and each change of the cell, is from the static crystal, whose atoms are at rest. A band edge's shift is positive upward in energy. The edges' wave vectors are the ground state's, and a real or warm crystal may order its valleys otherwise. Excitons, spin–orbit coupling and the phonons' anharmonicity are left out.", "The phonons were calculated in one supercell, of 64 atoms and with one wave vector for its electrons, and interpolated to a mesh of 16×16×16, with a correction for longer polar waves.", "A broadening of the levels by 20 meV leaves the polar phonons' part of the slope unsure by about 20%, and usually too steep.", "The interpolation has the atoms' dipoles but not their quadrupoles, which overstates the piezoelectric coupling to sound, and can steepen the gap's fall by a few hundredths of a meV/K.", "With Hg, spin–orbit coupling can change an edge and its shift.", "The vibrations are calculated without rVV10, in the cell that was relaxed with it.", "The real gap of some compounds of Hg widens with warming. If this is such a crystal, even the slope's sign may be wrong. After our tests, and with our DFT code, this method gave PbTe +0.03 meV/K in all and −0.08 at a fixed lattice, against a measured +0.3 to +0.5 (quoted in arXiv:1809.02643).", "Fröhlich's binding, αħω, is what the field of the polar phonons alone would give a carrier at its band edge, and is only for comparison. Its mass is the square of the mean of √m over directions and over the edge's bands, a polar phonon's energy from the edge.", "The remaining notes are on the crystal's structure and ground state.", "Without spin–orbit coupling, a narrow gap in r²SCAN+rVV10 of a compound of Sb, Te, Hg or Tl can be too wide as well as too narrow."], "caution": "Some of these results are doubtful; see the notes after them.", "values": {"slope_at_300_K_meV_per_K": null, "zero_point_shift_meV": null, "shift_at_300_K_meV": null, "change_from_0_to_300_K_meV": null, "band_gap_at_300_K_in_r²SCAN+rVV10_eV": null, "by_vibrations_at_a_fixed_lattice": {"slope_at_300_K_meV_per_K": -0.04, "zero_point_shift_meV": -46, "shift_at_300_K_meV": -44}, "valence_edge_at_a_fixed_lattice": {"at": "Γ", "slope_at_300_K_meV_per_K": 0.11, "zero_point_shift_meV": 31, "shift_at_300_K_meV": 51}, "conduction_edge_at_a_fixed_lattice": {"at": "Γ", "slope_at_300_K_meV_per_K": 0.07, "zero_point_shift_meV": -15, "shift_at_300_K_meV": 7}, "frohlich_coupling": {"hole": 1.4, "electron": 0.56}, "frohlich_binding_meV": {"hole": 22, "electron": 9}, "frohlich_mass_m_e": {"hole": 0.51, "electron": 0.075}, "mean_electronic_permittivity": 7.7, "mean_static_permittivity": 15.1, "mean_polar_phonon_meV": 15, "mean_phonon_meV": 16, "rms_displacement_along_one_axis_pm": {"Mg": {"0 K": 6.2, "300 K": 13.7}, "Se": {"0 K": 4.7, "300 K": 13.7}, "Cd": {"0 K": 4.9, "300 K": 15.5}, "Hg": {"0 K": 4.9, "300 K": 19.5}}}, "structure": {"cell": {"a": 6.097, "c": 12.075}, "sites": [["Mg", "2a", 0, 0, 0], ["Hg", "4d", 0, 0.5, 0.25], ["Cd", "2b", 0, 0, 0.5], ["Se", "8i", 0.2445, 0.2445, 0.1208]], "relaxed_in": "r²SCAN+rVV10", "starting_structure": "a calculated one from the Alexandria database"}, "ground_state": {"method": "r²SCAN+rVV10", "program": "our DFT code", "energy_above_hull_meV_per_atom": 28, "band_gap_eV": 0.64, "band_gap_with_spin_orbit_eV": 0.55, "magnetic_order": "none"}, "notes_on_the_results": {"notes": ["The thermal expansion is left out, since in the learned potential PET-OMAD, which relaxes the structure in place of DFT, some modes change so steeply with strain that the approximation fails by 300 K, as it does near a soft mode or in a very anharmonic crystal.", "Taken at face value it gives a mean linear coefficient of 1.4 × 10⁻⁶/K.", "Without the expansion there are no totals, and the values at a fixed lattice aren't those of a real crystal.", "Halving that mesh moves the shifts at 0 and 300 K by 17 and 6 meV, and the slope by 0.05 meV/K, so they are rough.", "Hg moves so far that anharmonicity, which is left out, probably matters at 300 K.", "In VASP's runs for the vibrations, the gap between the wave vectors of the ground state's edges is 0.67 eV before any shift."]}, "run_times": {"this_property": ["Our DFT code, r²SCAN single point (8 atoms, 200 k-points): 18 s on 4 vCPUs (AMD EPYC).", "Our DFT code, r²SCAN DFPT permittivity and Born charges with their ground state (8 atoms, 200 k-points, further k-points of its own for the field's response): 44 s on 16 vCPUs (AMD EPYC).", "The learned potential PET-OMAD, relaxation, and quasi-harmonic phonons in supercells (8-atom unit cell): 1.8 min on 4 vCPUs (AMD EPYC)."]}}